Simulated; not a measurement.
{"formula": "BaLa2YRu", "space_group": "P4/mmm", "property": "optical response and colour of a metal", "method": {"name": "r²SCAN", "program": "dft", "known_error": "In our tests on 21 metals, its reflectance near 633 nm missed the measured one by 4 percentage points in the median, but by 19 to 28 in copper, TiN and AuAl₂, and in an earlier test by 38 in VN."}, "notes": ["The spectrum is that of independent particles, without local fields or spin–orbit coupling. The free electrons' damping isn't calculated, but taken as 0.1 eV. The transitions between bands are smeared by 0.1 eV, and their lifetimes, which would smooth peaks and dips, are left out.", "A reflectance is a flat surface's at normal incidence, and the colour is that of its mirror reflection in daylight. They and ε are means over polarisations. The film is free-standing and has that mean ε, and the sunlight is AM1.5G. The sphere is far smaller than the wavelength, and a value for a range is a mean over photon energy. The dip is the lowest clear local minimum from 390 to 750 nm, and its place is only rough.", "r²SCAN misplaces the f levels of La, so the transitions from or to them are unreliable.", "The lowest plasmon is taken as the first energy at which ε₁ rises through zero with an ε₂ under 2, or under 5 if that zero is sharp. The strongest peak of energy loss can lie far higher. Over 8 eV ε₁ often grazes zero, so the plasmon can be many eV wide, and another zero could have counted. Its energy hasn't been tested against measurement."], "structure": {"cell": {"a": 5.627, "c": 5.749}, "sites": [["Ba", "1a", 0, 0, 0], ["La", "2e", 0, 0.5, 0.5], ["Y", "1c", 0.5, 0.5, 0], ["Ru", "1d", 0.5, 0.5, 0.5]], "relaxed_in": "r²SCAN", "starting_structure": "a calculated one from the Alexandria database"}, "values": {"unscreened_plasma_energy_of_free_electrons_eV": 2.81, "polarisation_of_plasmon_and_onset": "none, as they are those of the mean ε", "lowest_plasmon_eV": 9.87, "interband_onset_eV": null, "reflectance_percent": {"450 nm": 55, "550 nm": 53, "633 nm": 49, "650 nm": 49}, "permittivity_at_633_nm": {"ε1": 2.3, "ε2": 17}, "dip_in_reflectance": {"wavelength_nm": 670, "reflectance_percent": 48}, "interband_ε2": {"0.5 eV": 58, "0.75 eV": 40, "1 eV": 28, "1.25 eV": 23, "1.5 eV": 18, "2 eV": 18, "3 eV": 13, "5 eV": 3.6}, "colour_CIELAB": {"L*": 78, "a*": -1, "b*": -2, "C*": 3}, "sunlight_absorbed_by_an_opaque_piece_percent": 43, "daylight_through_a_10_nm_film_percent": 24, "width_of_hyperbolic_range_eV": 0.0, "absorption_of_a_small_sphere_in_water_um2_per_um3": {"400 to 700 nm": 16, "700 to 1350 nm": 7.1}, "mean_interband_ε2_from_800_to_2500_nm": 31}, "ground_state": {"method": "r²SCAN", "program": "dft", "energy_above_hull_meV_per_atom": 96, "magnetic_order": "none"}, "notes_on_the_results": {"notes": ["The mean ε₁ first rises through zero at 1.73 eV, but with an ε₂ of 16 that is too damped to count as a plasmon. The lowest zero that is sharp, or has little loss, is the plasmon at 9.87 eV.", "Up to 8 eV, the mean ε₂ of the transitions between bands has a local peak of 3.8 at 6.3 eV. It is already over 1 at 0.3 eV, the lowest energy that is looked at, so no onset is given. A clear window, in which it stays under 1 just above the plasmon, is looked for only where the plasmon lies under 5 eV.", "The absorption of a small sphere of it in water has no strong, clear peak between 0.5 and 5 eV, but rises to 145 μm² per μm³ by 5 eV. The sphere's plasmon needs ε₁ near −3.5 and a small ε₂.", "From 5.76 eV to 6.26 eV, ε₁ is negative for one polarisation and positive for another, and that is the widest of several such stretches. But to count as hyperbolic it has to be larger in size than ε₂ in both, and no such range is 0.05 eV wide. Within that stretch it comes nearest at 6.04 eV, where ε is −1.4 + 2.6i across c and 0.85 + 3.2i along c."]}, "run_times": {"this_property": ["r²SCAN single point with independent-particle optics (5 atoms, 320 k-points, 80-point k-mesh for the optics, 119 bands, k·p interpolation between the k-points): 36 s on 4 vCPUs (AMD EPYC)."]}}